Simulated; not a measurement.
{"formula": "K2BeSnS4", "space_group": "I-4", "property": "Bader charges", "method": {"name": "r²SCAN+rVV10, with Bader's analysis of the density", "program": "our DFT code", "known_error": "In our tests on over 100 crystals, our DFT code's and VASP's mean charges of an element differed by 0.01 e in the median, and by about 0.3 e at most, in perchlorates, where our DFT code's match a calculation with all the electrons."}, "notes": ["A Bader charge is not an oxidation state: in a salt it's usually smaller, and in an alloy it also counts how the atoms share the space.", "Our own script averages the atoms' charges, and gives any maximum of the density on a bond between two like atoms of a non-metal or metalloid to those atoms.", "The values leave out spin–orbit coupling.", "The remaining notes are on the crystal's structure and ground state.", "The gap in r²SCAN+rVV10 is typically 20 to 30% too narrow, by our tests."], "structure": {"cell": {"a": 6.884, "c": 8.227}, "sites": [["K", "2a", 0, 0, 0], ["K", "2c", 0, 0.5, 0.25], ["Be", "2b", 0, 0, 0.5], ["Sn", "2d", 0, 0.5, 0.75], ["S", "8g", 0.1538, 0.2351, 0.6081]], "relaxed_in": "r²SCAN+rVV10", "starting_structure": "a calculated one from the Alexandria database"}, "values": {"mean_charges_e": {"K": 0.82, "Be": 1.68, "Sn": 1.54, "S": -1.22}, "mean_basin_volumes_Å3": {"K": 21.0, "Be": 2.1, "Sn": 18.6, "S": 33.1}}, "ground_state": {"method": "r²SCAN+rVV10", "program": "our DFT code", "energy_above_hull_meV_per_atom": 28, "magnetic_order": "none"}, "run_times": {"this_property": ["Our DFT code, r²SCAN+rVV10 single point with Bader charges (8 atoms, 192 k-points): 19 s on 4 vCPUs (Intel Xeon)."]}}